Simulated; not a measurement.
{"fragment": "Cp", "formula": "C5H5", "covered_by": "Al(CH3)*, 6 in the cell, or 6.4 a nm²", "abbreviations": {"Cp": "cyclopentadienyl, C5H5"}, "face": "NiAl(110)", "about": "Part of a network of reactions for the thermal atomic layer deposition of NiAl on itself. The slab was cut from the crystal at rev-vdW-DF2's lattice (a = 2.881 Å), and is 6.2 Å thick, with its lowest 50% of atoms held and Al and Ni outermost. In rev-vdW-DF2 it had the lowest surface energy of 8 endings of 5 low-index faces that aren't polar, each in its smallest cell, at chemical potentials midway between those of the film's equilibria with its two neighbouring solids. In rev-vdW-DF2's tests of this slab with Cl, CO and an adatom, a finer k-mesh than the energies' moved an energy of adsorption by up to 0.02 eV (1.2%), a wider cell (where the site was the same) by 0.01 eV (1.1%), and more held layers by 0.04 eV (2.9%), where the percentages are of those energies' mean size.", "method": "Plane-wave PAW DFT in our DFT code. rev-vdW-DF2 made the structures and vibrations, from starts that learned potentials proposed, and r²SCAN+rVV10, optB88-vdW and RPBE are single points on those structures. optB88-vdW is close kin to rev-vdW-DF2, so their agreement shows little. RPBE has no dispersion, so it binds large fragments too weakly, to the slab and to each other. A star marks what is adsorbed. Energies are electronic, with no zero-point energy unless they say so. PET-MAD ran with D3 dispersion. The slab is Al32Ni32, with its lowest 32 atoms held, in a cell of 0.94 nm² by 27.5 Å, with a dipole correction. Its k-mesh is 2×2 shifted for structures and 3×3 for energies, which are extrapolated from a Gaussian smearing of 0.2 eV. Each energy had a search for lower electronic states. rev-vdW-DF2's also tested for a magnet, and the other methods have spin only where it found one. In a bond or a structure the slab's atoms are marked (s) and the layer's (l), and z is from the slab's highest atom under the layer alone. Atoms count as bonded within 1.22 times the sum of their covalent radii plus 0.1 Å, and hollows of different stacking aren't told apart. Wavenumbers are with the slab held still, so by the reduced mass the stretch of a bond to one of its atoms is too low, by up to about half where that atom is much the lighter. The layer is held still too, so the stretch of a heavy atom's bond to one of its light atoms can be several times too low. The layer's copies are spectators, and whatever the equation names is added to them. Every structure has that same count, which stay whole on the slab but are arranged anew, and its energy is taken against the layer alone, as its own search arranged it, which needn't be the lowest way. What is added can squeeze the spectators into the rest of a small cell, which can cost more than on a wide face at this coverage. Only a metal atom that is added, bare or in a complex, may bond to spectators, and not if one of its ligands is their like. Any other bond to one counts as another species, and so as another step. Whether such a layer would form, or last at a process's temperature, isn't tested here.", "the_layer_alone_in_rev-vdW-DF2": {"copies_by_their_bonds": {"Al to 2 Al and 2 Ni": 6}, "contacts_of_bonding_length_between_copies": {"Al–Al": 4}}, "known_errors": ["Against 9 binding energies of H, O and small molecules on Ru, Rh and Ir, derived from measurements, the mean absolute error was 0.33 eV (29% of the mean size) in rev-vdW-DF2, 0.49 (43%) in r²SCAN+rVV10, 0.33 (29%) in optB88-vdW and 0.29 (25%) in RPBE. In rev-vdW-DF2, all of them were too strong. RPBE's error is mostly that of NH₃ and two alkanes, which it binds too weakly or not at all. In rev-vdW-DF2, 7 differences between them of over 0.2 eV (0.61 on average) were 25% off, and 100% had the right sign. So rev-vdW-DF2 missed our pass mark (0.2 eV and 25%, with differences under 50% off and 85% right in sign). Trends between faces are barely tested. No measured case had a halogen, a precursor or a large ligand, or was on Mo or a compound.", "That check is of clean faces. Among spectators only two values were checked, water's binding among O on Ru and CO's barrier to burning among O on Rh (with 0.44 of a layer, against the measured 0.5), and the mean absolute error was 0.18 eV (20% of the mean size) in rev-vdW-DF2, 0.33 (37%) in r²SCAN+rVV10, 0.18 (21%) in optB88-vdW and 0.27 (30%) in RPBE. These are too few for a pass.", "A lower arrangement may exist. A fragment that is no step's reactant has seldom had such a start.", "Of 161 random states and tops on covered faces, a search twice as long from another seed found one lower by over 0.1 eV for 29 (18%), by 1.12 eV at most, and only a higher one for 25. It found one for 1 of the 2 that had none.", "In 14 random cases with no spin in the narrower cells, VASP's r²SCAN+rVV10 gave the saddles' heights over their two ends within 0.008 eV of this program's on average (1.0% of their mean size), and 0.04 eV at worst."], "search": "The learned potential PET-MAD relaxed 56 starts, and then 32 changes to the lowest. One more had DFT's state on the clean face, held while the spectators settled. Some were set aside, as it bonded to a spectator (30 starts). Another learned potential relaxed the lowest again. DFT relaxed 6 of the proposed structures.", "reaction": "5 CH4(g) → (Cp)* + 7.5 H2(g)", "its_energy_eV": {"covered": {"rev-vdW-DF2": 7.09, "r²SCAN+rVV10": 7.81, "optB88-vdW": 6.93, "RPBE": 7.92, "range": "0.99 eV, 13% of their mean size (0.88 eV without RPBE)", "signs": "agree"}, "clean": {"rev-vdW-DF2": 5.38, "r²SCAN+rVV10": 5.9, "optB88-vdW": 5.48, "RPBE": 7.09}}, "in_rev-vdW-DF2": {"bonded": "it lies clear of the slab", "bonded_on_the_clean_face": "C to 1 Ni (×2); C to 1 Al; C to 1 Al and 1 Ni (×2)", "bonds_to_the_slab_Å": "none, and the nearest contact is 6.63 Å", "own_bonds_Å": {"C1–C3": 1.42, "C3–C5": 1.44, "C5–C7": 1.38, "C1–C9": 1.39, "C7–C9": 1.47}, "bader_charge_e": -0.15, "bader_charges_e": {"C1": -0.06, "C3": -0.05, "C5": -0.06, "C7": -0.05, "C9": -0.05}, "work_function_eV": {"the_layer_alone": 4.16, "with_it": 4.94}, "moment_of_the_cell_μB": 0.81, "wavenumbers_cm-1": "26 33 43 74 81 84 323 517 528 664 689 772 813 846 854 910 949 1022 1041 1117 1182 1253 1349 1394 1479 3108 3111 3125 3135 3144", "to_the_nearest_spectators_Å": ["C3–H(l) 2.77", "C7–H(l) 2.78", "C1–H(l) 2.92"], "structure_Å": "C1 0.00 0.00 6.76; H2 0.75 0.79 6.67; C3 0.25 -1.40 6.74; H4 1.23 -1.87 6.62; C5 -0.99 -2.10 6.93; H6 -1.11 -3.18 6.96; C7 -1.98 -1.15 7.07; H8 -3.04 -1.34 7.25; C9 -1.36 0.17 6.97; H10 -1.89 1.12 7.06; H(l) 0.10 -2.60 4.24; H(l) -2.09 -1.07 4.30; H(l) -0.34 1.49 4.27"}, "notes": ["(Cp)* is bound differently on the clean face (C to 1 Ni (×2); C to 1 Al; C to 1 Al and 1 Ni (×2)), so the two faces' values are of unlike states."], "doubts": ["Some of these results are doubtful; see the notes after them."], "notes_on_the_results": {"doubts": ["In rev-vdW-DF2 1 of 6 starts of (Cp)* didn't stay as they were. The lowest of those bonded to a spectator, or changed or pushed off one, 0.05 eV below the given state, which may be short-lived."]}, "run_times": ["a search for a fragment's layers with the learned potential PET-MAD (119 atoms): 1,716 s on 16 vCPUs (AMD EPYC).", "anneals by molecular dynamics, and relaxations with a learned potential, and not DFT (94 atoms): 139 s on one shared H100.", "relaxations with a learned potential, and not DFT, 2 runs (94 to 104 atoms): 1 to 2 s each on one shared H100.", "rev-vdW-DF2 relaxation of a slab in our DFT code, 11 runs (94 to 104 atoms): 92 to 647 s each on 16 vCPUs (AMD EPYC, Intel Xeon).", "rev-vdW-DF2 single point on a slab in our DFT code, with a search for lower electronic states, 4 runs (94 to 104 atoms): 26 to 464 s each on 16 vCPUs (AMD EPYC, Intel Xeon).", "a search for a fragment's poses with the learned potential PET-MAD (74 atoms): 403 s on 16 vCPUs (AMD EPYC).", "a search for a fragment's poses among spectators with the learned potential PET-MAD (104 atoms): 414 s on 16 vCPUs (Intel Xeon).", "a search for spectators' places around a held fragment with the learned potential PET-MAD (104 atoms): 313 s on 16 vCPUs (Intel Xeon).", "r²SCAN+rVV10 single point on a slab in our DFT code, with a search for lower electronic states (94 atoms): 260 s on 16 vCPUs (Intel Xeon).", "optB88-vdW single point on a slab in our DFT code, with a search for lower electronic states (94 atoms): 130 s on 16 vCPUs (Intel Xeon).", "RPBE single point on a slab in our DFT code, with a search for lower electronic states (94 atoms): 41 s on 16 vCPUs (AMD EPYC).", "rev-vdW-DF2 force constants of an adsorbate by finite differences in our DFT code, 2 runs (104 atoms): 1,996 to 1,998 s each on 16 vCPUs (Intel Xeon).", "rev-vdW-DF2 single point on a slab in our DFT code, with a search for lower electronic states (104 atoms): 307 s on 32 vCPUs (Intel Xeon).", "r²SCAN+rVV10 single point on a slab in our DFT code, with a search for lower electronic states (104 atoms): 229 s on 32 vCPUs (Intel Xeon).", "optB88-vdW single point on a slab in our DFT code, with a search for lower electronic states (104 atoms): 299 s on 32 vCPUs (Intel Xeon).", "RPBE single point on a slab in our DFT code, with a search for lower electronic states (104 atoms): 175 s on 32 vCPUs (Intel Xeon)."]}